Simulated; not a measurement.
{"formula": "CuC4H5O4N·H2O", "space_group": "P2_1/c", "property": "a calculation that gave no result", "of": {"calculation": "magnetocrystalline anisotropy", "settings": {"functional": "r2SCAN", "self-consistent": false}}, "method": {"name": "magnetocrystalline anisotropy, for the crystal as relaxed in r²SCAN+rVV10", "program": "dft"}, "notes": ["The remaining notes are on the crystal's structure and ground state.", "r²SCAN binds monovalent Cu in oxides too weakly against divalent Cu and the metal, by about 0.1 eV for each Cu atom in our test against measurement. So it makes Cu₂O unstable against CuO and Cu, though the real one is stable.", "Without a U, the gap in r²SCAN+rVV10 of a compound with moments on an open d shell can be several times too narrow.", "r²SCAN+rVV10 can choose the wrong magnetic order, or give one to a crystal that really has none."], "caution": "The crystal's structure or ground state is in some doubt; see the notes after the results.", "structure": {"cell": {"a": 5.664, "b": 9.86, "c": 11.758, "beta": 99.49}, "sites": [["N", "4e", 0.0455, 0.1514, 0.2478], ["H", "4e", 0.0134, 0.5111, 0.3882], ["H", "4e", -0.0671, 0.2095, 0.287], ["H", "4e", -0.0266, 0.5441, 0.8086], ["H", "4e", 0.267, 0.6078, 0.3745], ["H", "4e", 0.1465, 0.0624, 0.4106], ["H", "4e", 0.3498, 0.2342, 0.9533], ["H", "4e", 0.4047, 0.6864, 0.5826], ["Cu", "4e", 0.3384, 0.2399, 0.7303], ["C", "4e", -0.0008, 0.2039, 0.0402], ["C", "4e", 0.0735, 0.6129, 0.3688], ["C", "4e", 0.116, 0.0317, 0.3199], ["C", "4e", 0.3486, 0.5272, 0.7919], ["O", "4e", 0.1167, 0.7036, 0.5593], ["O", "4e", 0.1926, 0.2276, 0.5678], ["O", "4e", 0.374, 0.6548, 0.806], ["O", "4e", 0.4183, 0.1851, 0.894], ["O", "4e", 0.4973, 0.0504, 0.2594]], "relaxed_in": "r²SCAN+rVV10", "starting_structure": "a measured one from the Crystallography Open Database"}, "ground_state": {"method": "r²SCAN+rVV10", "program": "dft", "energy_above_hull_meV_per_atom": 144, "magnetic_order": "ferromagnetic", "kind_of_order_is_decided_in_this_method": false}, "notes_on_the_results": {"notes": ["The anisotropy is not settled, since second variation couldn't be solved, and self-consistent runs alone aren't made for an order of so low a symmetry. The finest k-mesh has 16 points, with a smearing of 0.05 eV.", "The remaining notes are on the crystal's structure and ground state.", "The crystal's relaxation moved far from the starting structure.", "Its volume ends 7% smaller and its cell's a ends 14% shorter than in the measured structure from which it began. The calculation leaves out thermal and zero-point expansion.", "The magnetic order is undecided, since the lowest states are too close to rank with confidence.", "The gap depends on the order: in r²SCAN+rVV10 and on the same k-points, another state, with opposed spins and no net moment, has a gap that is 0.15 eV wider."]}, "run_times": {"this_calculation": ["r²SCAN single point with force-theorem magnetic anisotropy, stopped by an error (72 atoms, 16 k-points, spin-polarised): 2.0 min on 16 vCPUs (AMD EPYC).", "r²SCAN single point (72 atoms, 16 k-points, spin-polarised): 51 s on 16 vCPUs (AMD EPYC).", "pymatgen, Ewald sums of magnetic dipoles: 1 s on 4 vCPUs (Intel Xeon).", "Together these used 46 vCPU-minutes."]}}